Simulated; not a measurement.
{"formula": "Ca(OH)F", "space_group": "Pmn2_1", "property": "spin–orbit splittings at the band edges", "method": {"name": "r²SCAN with spin–orbit coupling", "program": "dft", "known_error": "In our tests on 11 semiconductors with no atom heavier than tellurium, r²SCAN's split-off energies were typically 5% under the measured ones (in Carrier and Wei, arXiv:cond-mat/0403409), while its gaps are usually too narrow, and its spin splittings have had only one test against measurement (Sakano et al., arXiv:1205.3005)."}, "notes": ["The bands, and so the gap, were made self-consistent with spin–orbit coupling, with no atom moved.", "The remaining notes are on the crystal's structure and ground state.", "The gap in r²SCAN is typically 20 to 30% too narrow, by our tests."], "structure": {"cell": {"a": 3.533, "b": 5.581, "c": 4.924}, "sites": [["Ca", "2a", 0, 0.2456, 0], ["O", "2a", 0, 0.8807, 0.2266], ["H", "2a", 0, 0.7798, 0.0661], ["F", "2a", 0, 0.5969, 0.7489]], "relaxed_in": "r²SCAN", "starting_structure": "a calculated one, made by putting other elements into a structure from the Materials Project or the Crystallography Open Database and relaxing it with the learned potential PET-OMat"}, "values": {"r²SCAN_gap_without_the_coupling_eV": 5.76, "r²SCAN_gap_with_the_coupling_eV": 5.76, "valence_top_at": "Γ", "conduction_bottom_at": "Γ", "valence_spin_splitting_meV": 0, "valence_spin_splitting_coefficient_α_eV_Å": "under 0.05", "conduction_spin_splitting_meV": 0, "conduction_spin_splitting_coefficient_α_eV_Å": "under 0.05"}, "ground_state": {"method": "r²SCAN", "program": "dft", "energy_above_hull_meV_per_atom": 17, "magnetic_order": "none"}, "notes_on_the_results": {"notes": ["Without the coupling, neither edge is a threefold level that lies clear of the other bands, so no split-off energy is given.", "Spins at the valence edge: the band's two branches lie within 1 meV of each other. Near Γ they have no splitting that is linear in k, or one with a coefficient under 0.05 eV Å. The fit gives about 0.022, which is too small to be resolved here.", "Spins at the conduction edge: the band's two branches lie within 1 meV of each other. Near Γ they have no splitting that is linear in k, or one with a coefficient under 0.05 eV Å."]}, "run_times": {"this_property": ["r²SCAN+SOC single point with band energies (8 atoms, 90 k-points, with a search for the band edges over many further k-points): 11 s on 16 vCPUs (AMD EPYC)."]}}